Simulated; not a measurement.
{"formula": "K5Hg3F12", "space_group": "P-62m", "property": "band gap", "method": {"name": "HSE06, without phonons or spin–orbit coupling", "program": "dft", "known_error": "In our tests HSE06 and r²SCAN disagreed on which magnets are half-metals, as on Co₂MnSi and Co₂FeSi, and we have no test of one spin's gap against measurement."}, "notes": ["HSE06 exaggerates a metal's splitting of the spins, and can make a half-metal of one that really has no such gap, or no moments.", "The calculation keeps the crystal's symmetry, so it could miss a gap that needs orbitals or charges to order, or atoms to pair.", "The remaining notes are on the crystal's structure and ground state.", "Without a U, r²SCAN can turn an insulating oxide or halide with moments into a metal.", "r²SCAN can give a metal moments that are too large, or that the real one lacks, and can choose the wrong order."], "caution": "The crystal's structure or ground state is in some doubt; see the notes after the results.", "values": {"band_gap_eV": 0.0, "gap_of_one_spin_eV": 4.7, "sizes_of_the_largest_moments_within_atomic_spheres_μB": {"Hg": 0.11}}, "structure": {"cell": {"a": 10.473, "c": 3.712}, "sites": [["K", "2c", "1/3", "2/3", 0], ["K", "3f", 0.2791, 0, 0], ["Hg", "3g", 0.658, 0, 0.5], ["F", "3f", 0.5245, 0, 0], ["F", "3f", 0.7963, 0, 0], ["F", "6k", 0.2107, 0.4471, 0.5]], "relaxed_in": "r²SCAN", "starting_structure": "a calculated one from the Alexandria database"}, "ground_state": {"method": "r²SCAN", "program": "dft", "energy_above_hull_meV_per_atom": 4, "band_gap_eV": 0.0, "band_gap_with_spin_orbit_eV": 0.0, "magnetic_order": "ferromagnetic", "kind_of_order_is_decided_in_this_method": false}, "notes_on_the_results": {"notes": ["It is a half-metal in HSE06: the majority spin has a gap of 4.70 eV, with the Fermi level about 0.7 eV above the gap's lower edge.", "In r²SCAN it is a half-metal too.", "The remaining notes are on the crystal's structure and ground state.", "The magnetic order is undecided, since a rougher run with opposed spins, which are slight within the atomic spheres, ended near or below parallel spins and wasn't followed up."]}, "run_times": {"this_property": ["HSE06 single point with band energies (20 atoms, 72 k-points, bands at 4 k-points, spin-polarised): 3.8 min on 16 vCPUs (Intel Xeon)."]}}